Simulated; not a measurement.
{"property": "XPS core-level shifts at a defect", "host": "zinc-blende GaAs", "formula": "GaAs", "space_group": "F-43m", "defect": "C on a site of As next to Si on a site of Ga", "symbol": "C_As–Si_Ga(0)", "charge": 0, "series": ["Core-level shifts of C in zinc-blende GaAs", "Core-level shifts of Si in zinc-blende GaAs", "Core-level shifts of the host's atoms around a guest on a site of As next to Si on a site of Ga in zinc-blende GaAs"], "method": "Every value is calculated by DFT, and not measured, in the plane-wave PAW program VASP 6.6.1. The cell has 216 sites, on a lattice from r²SCAN in our DFT code, with one mean-value k-point, a cutoff of 410 eV, a finer grid for the density than usual and the PAW files As_GW, C, Ga_GW and Si_GW. The Ga that gets a hole has Ga_d_GW instead, whose d shell is in the valence, both with the hole and without, but not in the relaxation or the table of atoms. The start is the lowest state of this charge in an earlier search of many sites, shapes and spins, in r²SCAN and HSE06. Its relaxation is in the meta-GGA r²SCAN, as a closed shell. That state's bonds, charges and core levels are used to choose at most three atoms, within 5.5 Å of the defect. On that structure, r²SCAN, the screened hybrid HSE06 and the GGA PBEsol give each one's binding energy as the difference of two total energies (ΔSCF), without and with a whole core hole. Its electron leaves the cell, the valence electrons relax, and the atoms and the other core electrons are held. The hole has no spin, and there is no spin–orbit coupling. Such an energy holds a constant of the PAW file, so only its shift is given, from a reference in the same supercell. Our own code aligns each cell with the perfect one by its far atoms' core levels, and takes out the potential of a charged defect's images, as Kumagai and Oba's point charges (Phys. Rev. B 89, 195205) in the crystal's calculated static permittivity. Bader charges are from critic2, with the smooth valence density summed in the whole density's basins, so they can differ from all-electron ones. The warm-ups start from neutral atoms' density, which in a charged cell draws a harmless warning from VASP's mixer (BRMIX).", "definitions": "A positive shift is to a higher binding energy. It's that between two peaks of one sample, with one Fermi level, in the limit of few defects. A defect that moves the Fermi level also moves all the peaks together, which isn't counted. A charged defect's own potential is counted, with no screening by free carriers or by a nearby defect of the other sign. The initial-state part is from the Kohn–Sham core level in the ground state, and the screening part is the rest, which is negative where the electrons screen the hole better than at the reference. The final state is the one that an SCF with a closed shell reached, and there are no satellites, widths or intensities. Few atoms lie beside a dilute defect, so a shift doesn't show that its peak could be seen. A small v is a vacancy.", "lab_check": "This method missed its lab check, whose mark was a mean miss of 25%. On 36 shifts of a host's atom with one or two known bonds changed, r²SCAN's mean miss was 0.63 eV, or 56% of the measured shifts' mean size (59% in HSE06 and 52% in PBEsol). Of the 34 that were measured at 0.3 eV or more, it gave 33 the right sign and 1 almost no shift, but it gave the smaller shift of Si–H in silicon the wrong sign. All are lines of O, C, Si, Ge or As, so no metal's line was checked, and none was measured at a lone defect in a bulk crystal. They are of the same bond at a surface, at an interface or in a film, where its strain, screening and charge differ. Our shift was too large in 13 of the 14 where our defect was charged (mostly O–H), and too small in 15 of the 22 where it was neutral. On 6 shifts between two forms of a guest, mostly in heavily doped or implanted samples, r²SCAN's mean miss was 2.55 eV (89%), with every sign right. Most of that miss is from two shifts in SiO₂ between forms of opposite charge, which it made about 2.5 times too large.", "known_error": "In our tests in r²SCAN, a cell about twice as large moved 35 shifts at 16 charged defects by a mean 0.02 eV (1.5% of their mean size) and at most 0.08, and 12 shifts at 6 neutral ones by a mean 0.04 eV (6%) and at most 0.15, at a deep defect in silicon. A cutoff of 600 eV with harder PAW files for the light elements moved 20 shifts by a mean 0.01 eV (0.7%). Like atoms' core levels in the perfect cells differ by up to 0.04 eV, and mostly by under 0.01, so a shift of under 0.1 eV means little. Searching 61 defects again, with three times the random moves, found a lower state at 7 of their 183 stable charges (4%).", "notes": ["With one k-point, atoms that should be alike beside a deep defect in silicon can differ in their places and shifts, and the most shifted of them is the one given. This host's narrow gap probably gives it the same error.", "In our tests on a few gas molecules, the frozen core of this PAW file for Si made Si 2p shifts about 10% larger than all-electron ΔSCF's in PySCF with bonds to F or Cl, and about 20% with bonds to O."], "lines": [{"line": "C 1s", "atom": "C1", "which": "the defect's own C", "neighbours_in_r²SCAN": "1 Si at 1.90 Å and 3 Ga at 2.10 Å", "Bader_charge_in_r²SCAN_e": -1.63, "against": "the line of C_As(-1) in the same crystal", "shift_eV": {"r²SCAN": 0.61, "HSE06": 0.62, "PBEsol": 0.55}, "agreement_between_methods": "The three methods agree on the sign. They span 0.07 eV, or 12% of their mean size.", "parts_in_r²SCAN_eV": {"initial_state": 0.54, "screening": 0.07}, "alignment_and_images_included_in_r²SCAN_eV": 0.17, "reference_sites_in_r²SCAN": [{"neighbours": "4 Ga at 2.05 Å", "Bader_charge_e": -1.24}]}, {"line": "Si 2p", "atom": "Si2", "which": "the defect's own Si", "neighbours_in_r²SCAN": "1 C at 1.90 Å and 3 As at 2.45 Å", "Bader_charge_in_r²SCAN_e": 1.57, "against": "the line of Si_Ga(+1) in the same crystal", "note": "With the hole in the reference the far atoms feel only part of the charge that they do of a hole in the perfect crystal (73% in PBEsol). So some charge may have fallen towards that hole, or another final state may lie close by, and this shift is less sure.", "shift_eV": {"r²SCAN": -0.2, "HSE06": -0.18, "PBEsol": -0.18}, "agreement_between_methods": "The three methods agree on the sign. They span 0.02 eV, or 11% of their mean size.", "parts_in_r²SCAN_eV": {"initial_state": -0.28, "screening": 0.08}, "alignment_and_images_included_in_r²SCAN_eV": -0.2, "reference_sites_in_r²SCAN": [{"neighbours": "4 As at 2.39 Å"}]}, {"line": "Ga 2p", "atom": "Ga5", "which": "the Ga whose bonds the defect changes most, or one of several such, which is on or near a site of its own, 2.1 Å from the nearest part of the defect", "neighbours_in_r²SCAN": "1 C at 2.10 Å and 3 As at 2.50 to 2.53 Å", "Bader_charge_in_r²SCAN_e": 0.81, "against": "the line of Ga in the perfect crystal", "shift_eV": {"r²SCAN": 0.03, "HSE06": 0.04, "PBEsol": 0.02}, "agreement_between_methods": "The three methods agree that it's within 0.1 eV of zero. They span 0.02 eV.", "parts_in_r²SCAN_eV": {"initial_state": -0.04, "screening": 0.07}, "alignment_and_images_included_in_r²SCAN_eV": -0.03, "reference_sites_in_r²SCAN": [{"neighbours": "4 As at 2.45 Å", "Bader_charge_e": 0.67}]}], "structure_in_r²SCAN": {"shape": "One C lies on a 4-fold site of As, with 1 Si at 1.90 Å and 3 Ga at 2.10 Å. One Si lies 0.39 Å from a 4-fold site of Ga, with 1 C at 1.90 Å and 3 As at 2.45 Å. Those two atoms are 1.90 Å apart.", "largest_force_eV_per_Å": 0.03, "triplet_above_the_closed_shell_at_this_structure_and_k_point_eV": 1.48, "references": {"C_As(-1)": "One C lies on a 4-fold site of As, with 4 Ga at 2.05 Å.", "Si_Ga(+1)": "One Si lies on a 4-fold site of Ga, with 4 As at 2.39 Å."}, "primitive_cell_Å": ["2.8340 -2.8341 0.0000", "-2.8340 0.0000 -2.8340", "2.8340 2.8341 0.0000"], "supercell_matrix": [[3, 6, 3], [3, 0, 3], [3, 0, -3]], "nearest_image_Å": 17}, "run_times": ["r²SCAN relaxation in VASP, with core levels and a triplet's single point, 3 runs (216 atoms): 997 to 1,541 s each on 16 vCPUs (AMD EPYC, Intel Xeon).", "r²SCAN relaxation of the perfect cell in VASP, with core levels (216 atoms): 655 s on 16 vCPUs (AMD EPYC).", "r²SCAN single point in VASP, and its Bader charges in critic2, 4 runs (216 atoms): 688 to 1,143 s each on 16 vCPUs (AMD EPYC, Intel Xeon).", "r²SCAN single points without a core hole and with each, in VASP, from a semilocal warm-up, 6 runs (216 atoms): 717 to 4,094 s each on 16 vCPUs (AMD EPYC, Intel Xeon).", "HSE06 single point without a core hole, in VASP, from a semilocal warm-up, 6 runs (216 atoms): 1,531 to 2,680 s each on 16 vCPUs (AMD EPYC, Intel Xeon).", "HSE06 single point with a core hole, in VASP, from a semilocal warm-up, 7 runs (216 atoms): 1,613 to 2,628 s each on 16 vCPUs (AMD EPYC, Intel Xeon).", "PBEsol single points without a core hole and with each, in VASP, from a semilocal warm-up, 6 runs (216 atoms): 416 to 839 s each on 16 vCPUs (AMD EPYC, Intel Xeon).", "PBEsol single point without a core hole, in VASP, from a semilocal warm-up (216 atoms): 140 s on 16 vCPUs (Intel Xeon)."]}